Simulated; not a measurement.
{"film": "organosilicate glass (SiCOH) with two methyl groups to three Si", "guest": "Cs", "charge": "+1", "method": "Plane-wave PAW DFT in our DFT code, at Γ, in fixed periodic cells with one added atom of the guest. Many starts were proposed by a learned potential, and r²SCAN found every structure here, with a cutoff of 330 eV, coarse grids and a held total spin. Energies are single points at those structures, with a free spin and the program's search for lower electronic states, in r²SCAN, r²SCAN+rVV10 and PBEsol at 570 eV, and in HSE06 and DD-PBE0 at 510 eV. (The cutoffs are smooth, and the program's warnings quote their upper ends, 10% higher.) Another method may prefer another site, spin or path than r²SCAN's. DD-PBE0 is PBE0 with 1/ε∞ of exact exchange, here 0.48. A full shell with a wide gap was tested for a magnetic state only in r²SCAN. There is no spin–orbit coupling, and no thermal or zero-point term. A cell's highest filled and lowest empty Kohn–Sham levels are given where they lie at the guest, shifted for its images, which can put them outside the gap.", "cells": "The film is modelled by 5 periodic cells, with no surface, which were chosen from 12 for a low energy and a wide gap. Each was built from chosen groups, with no dangling bond, by Wooten, Winer and Weaire's bond switching on our own rough springs, at a chosen 1.45 g/cm³, so its chemistry is assumed, and a deposited film has more defects. The learned potential PET-MAD-S 1.6 then relaxed each, with or without a brief anneal, and kept whichever of 50 or more local disturbances lowered it, and r²SCAN+rVV10 relaxed it to zero stress. This record uses 4 of them.", "check_against_measurements": "This film and charge haven't been checked. In the method's main check, which it missed, singly charged ions' barriers in SiO₂ and As₂Se₃ were about a quarter too low. Six looser comparisons were from 56% too low to 31% too high, and four disputed or doubtful measurements were missed by factors of 2 to 9.", "known_errors": "Cells' barriers scatter by a median 21% of their mean. A missed chain leaves a barrier too high, and a missed site too low. Searched twice as hard from another seed, 11 barriers under 2.8 eV moved by a mean of 7% (37% at worst). Higher ones are usually too high: 11 moved by a mean of 12% (39% at worst), mostly downwards. The RPA, at r²SCAN's structures, differed from 113 full shells' barriers by a mean of 4%, and VASP's r²SCAN from 14 barriers by 1%. In cells four times as large, 9 barriers at charge +1 moved by a mean of 1.4%, and 3 other saddles weren't found again. Real films have rarer and deeper traps, and other defects, than a few small cells do.", "film_alone": {"atoms_in_a_cell": {"Si": 27, "C": 18, "O": 45, "H": 54}, "density_g_per_cm3": 1.6, "r²SCAN_permittivity_at_Γ_as_a_median_of_three_cells": {"static": 3.08, "optical": 2.09}, "gap_at_Γ_eV": {"r²SCAN": 6.3, "r²SCAN+rVV10": 6.16, "PBEsol": 5.66, "HSE06": 7.13, "DD-PBE0": 9.95}}, "definitions": "A cell's barrier is the highest top on the lowest chain of hops found that takes the guest from its lowest site to a site at least 10 Å away, and counts from the lowest site. The search, in r²SCAN, pulled the guest from the low sites in many directions, ran elastic bands between some of them, converged the saddles that mattered, and relaxed to both sides of each. The other methods were run only at the first site and r²SCAN's one or two highest tops, so they can miss their own highest. It's that atom's own barrier, with no field and no other defect. The charge is the whole cell's, and the barrier has no correction for its images. The film's strain energy is that of its atoms as they stand, with the guest taken away, over the untouched film. Its lasting change compares the last site with the first, each emptied and relaxed. Two of the film's atoms count as bonded up to 0.33 Å over their covalent radii's sum, unless both are Si, Ge, B or P and they share two or more N, O or C neighbours. A bond is listed as broken or made only if their distance also changes by over 0.5 Å, and a metal's contacts with metals, Si or Ge aren't listed.", "this_charge's_mean_energy_over_the_stablest_at_mid-gap_eV": {"r²SCAN": 0.0, "HSE06": 0.0}, "mean_barrier_eV": {"r²SCAN": 0.9, "r²SCAN+rVV10": 0.94, "PBEsol": 0.83, "HSE06": 0.89, "DD-PBE0": 0.87}, "methods_spread_percent_of_r²SCAN's": 12, "methods_agree_on_the_cells'_order": true, "rates": {"about": "log₁₀ of the rate a second of such a move, from each method's mean barrier, with an assumed prefactor of 10¹³ a second, no field, and the film and the charge unchanged. An error of 0.2 eV is 1.5 powers of ten at 400 °C.", "100 °C": {"r²SCAN": 0.8, "r²SCAN+rVV10": 0.3, "PBEsol": 1.8, "HSE06": 1.0, "DD-PBE0": 1.2, "r²SCAN's_slowest_and_fastest_cells": [-1.9, 4.1]}, "400 °C": {"r²SCAN": 6.3, "r²SCAN+rVV10": 6.0, "PBEsol": 6.8, "HSE06": 6.3, "DD-PBE0": 6.5, "r²SCAN's_slowest_and_fastest_cells": [4.7, 8.1]}}, "by_cell": {"cell 1": {"search": "190 pulls and 11 bands met 83 sites and 14 converged saddles, in 9,297 force calls, of which the last 3,722 gained little or nothing.", "barrier_eV": {"r²SCAN": 1.11, "r²SCAN+rVV10": 1.16, "PBEsol": 1.01, "HSE06": 1.07, "DD-PBE0": 1.08}, "r²SCAN": {"lowest_site": {"film's_bonds_changed": "none", "neighbours_Å": "H 2.80, O 2.97, H 3.07, O 3.11, O 3.16, O 3.16, H 3.20, O 3.23, O 3.23, O 3.33, O 3.43", "guest's_Bader_charge_e": 0.91, "cell's_moment_μB": 0, "film's_strain_energy_eV": 0.44, "atoms_within_3.6_Å_of_the_guest_xyz": "H 0.11 1.76 2.17; O -1.59 -1.33 -2.13; H 2.81 0.11 1.22; O 2.60 0.26 -1.69; O -2.22 2.09 -0.82; O 0.96 -1.53 -2.59; H 1.78 0.44 2.63; O 0.15 3.09 -0.91; O 0.29 -1.87 2.61; H -1.63 1.44 2.42; O -3.29 -0.26 -0.47; C 2.53 -0.24 2.21; O 1.97 -2.70 0.79; C -0.79 2.08 2.70; Si 1.88 -1.98 2.26"}, "highest_top": {"distance_from_the_lowest_site_Å": 2.3, "film's_bonds_changed_since_then": "none", "neighbours_Å": "H 2.79, H 2.90, H 2.91, O 2.94, O 3.09, O 3.43, O 3.64", "guest's_Bader_charge_e": 0.93, "cell's_moment_μB": 0, "film's_strain_energy_eV": 1.18, "atoms_within_3.6_Å_of_the_guest_xyz": "H -0.15 -0.94 2.62; H -1.81 -1.15 1.95; H -2.82 0.63 0.34; O 0.90 -0.27 -2.79; O 1.06 2.20 -1.90; C -1.02 -1.60 2.55; O -1.52 2.40 -1.93; Si 1.84 1.05 -2.73; H -2.69 0.79 2.11"}, "hops": [{"top_eV": 1.11, "neighbours_at_the_top_Å": "H 2.79, H 2.90, H 2.91, O 2.94, O 3.09, O 3.43, O 3.64", "next_site_eV": 0.61, "neighbours_there_Å": "H 2.77, O 2.95, O 2.95, H 2.96, H 3.01, O 3.01, O 3.03, H 3.15, O 3.20", "guest_moves_Å": 4.3, "film's_largest_move_Å": 1.3, "lesser_sites_passed": 2}, {"top_eV": 1.11, "neighbours_at_the_top_Å": "O 2.71, H 2.81, O 2.98, O 2.98, H 3.03, H 3.05, H 3.08, O 3.09, O 3.33", "next_site_eV": 0.31, "neighbours_there_Å": "H 2.98, H 3.02, O 3.07, H 3.12, O 3.17, H 3.22, O 3.57", "guest_moves_Å": 5.9, "film's_largest_move_Å": 2.0, "lesser_sites_passed": 1}, {"top_eV": 0.55, "neighbours_at_the_top_Å": "H 2.95, H 2.98, H 3.00, H 3.05, H 3.13, H 3.16, H 3.17, O 3.43", "next_site_eV": 0.48, "neighbours_there_Å": "H 2.97, H 2.98, H 2.99, O 3.02, H 3.05, O 3.07, H 3.18", "guest_moves_Å": 4.0, "film's_largest_move_Å": 0.7}], "film's_bonds_changed_at_the_end": "none", "lasting_change_in_the_film_eV": 0.0}}, "cell 2": {"search": "138 pulls and 6 bands met 40 sites and 7 converged saddles, in 7,660 force calls, of which the last 3,729 gained little or nothing.", "barrier_eV": {"r²SCAN": 0.96, "r²SCAN+rVV10": 0.98, "PBEsol": 0.91, "HSE06": 0.97, "DD-PBE0": 0.99}, "r²SCAN": {"lowest_site": {"film's_bonds_changed": "none", "neighbours_Å": "H 3.13, O 3.17, O 3.23, O 3.27, O 3.31, O 3.36, O 3.49, O 3.58, O 3.64", "guest's_Bader_charge_e": 0.93, "cell's_moment_μB": 0, "film's_strain_energy_eV": 0.2, "atoms_within_3.6_Å_of_the_guest_xyz": "H 0.73 2.85 1.06; O -0.15 -0.20 3.16; O -2.77 1.62 0.35; O 2.81 -1.41 0.86; O -0.76 -0.05 -3.22; O 1.52 1.07 -2.80; O -1.39 1.94 2.54; O 3.31 -0.17 -1.37"}, "highest_top": {"distance_from_the_lowest_site_Å": 6.5, "film's_bonds_changed_since_then": "none", "neighbours_Å": "H 2.91, H 2.95, O 3.02, H 3.13, H 3.25, H 3.34", "guest's_Bader_charge_e": 0.93, "cell's_moment_μB": 0, "film's_strain_energy_eV": 0.3, "atoms_within_3.6_Å_of_the_guest_xyz": "H 1.44 -2.30 1.05; H -2.92 0.01 -0.42; O 0.87 2.86 -0.46; H -2.06 2.30 0.52; H 2.80 1.12 1.21; H -2.79 -1.68 0.17; H 2.61 -2.01 -0.29; H 1.61 -0.80 -2.81; H 0.79 -0.91 3.25; C -3.41 -0.79 0.15; C 2.36 -2.64 0.56"}, "hops": [{"top_eV": 0.69, "top_is": "the highest point of a pull or a band, as no saddle converged", "neighbours_at_the_top_Å": "H 2.80, O 3.00, H 3.08, O 3.13, H 3.17, O 3.35, O 3.65", "next_site_eV": 0.0, "neighbours_there_Å": "O 3.16, H 3.17, O 3.24, O 3.27, O 3.30, O 3.38, O 3.49, O 3.59, O 3.64", "guest_moves_Å": 0.0, "film's_largest_move_Å": 1.8, "lesser_sites_passed": 1}, {"top_eV": 0.96, "neighbours_at_the_top_Å": "H 2.91, H 2.95, O 3.02, H 3.13, H 3.25, H 3.34", "next_site_eV": 0.6, "neighbours_there_Å": "H 3.00, H 3.02, O 3.04, O 3.18, O 3.29, H 3.30, H 3.32", "guest_moves_Å": 10.1, "film's_largest_move_Å": 1.9, "lesser_sites_passed": 2}], "film's_bonds_changed_at_the_end": "none", "lasting_change_in_the_film_eV": 0.0}}, "cell 3": {"search": "228 pulls and 12 bands met 78 sites and 25 converged saddles, in 10,692 force calls, of which the last 3,856 gained little or nothing.", "barrier_eV": {"r²SCAN": 0.66, "r²SCAN+rVV10": 0.69, "PBEsol": 0.6, "HSE06": 0.66, "DD-PBE0": 0.6}, "r²SCAN": {"lowest_site": {"film's_bonds_changed": "none", "neighbours_Å": "H 3.07, O 3.12, O 3.19, H 3.19, H 3.19, H 3.25, O 3.27, O 3.33, O 3.58, O 3.60", "guest's_Bader_charge_e": 0.92, "cell's_moment_μB": 0, "film's_strain_energy_eV": 0.22, "atoms_within_3.6_Å_of_the_guest_xyz": "H -0.53 -1.95 2.30; O 2.95 -0.86 0.49; O -0.92 1.14 -2.83; H -1.83 -0.74 2.50; H -2.95 0.78 -0.92; H 0.04 -1.84 -2.67; O -1.41 2.84 0.82; O 1.66 -2.77 -0.79; C -1.54 -1.77 2.69; O 1.01 2.93 1.79; O 2.00 2.92 -0.62"}, "highest_top": {"distance_from_the_lowest_site_Å": 4.7, "film's_bonds_changed_since_then": "none", "neighbours_Å": "H 2.89, O 2.96, H 3.01, O 3.10, O 3.16, H 3.32, O 3.45", "guest's_Bader_charge_e": 0.93, "cell's_moment_μB": 0, "film's_strain_energy_eV": 0.48, "atoms_within_3.6_Å_of_the_guest_xyz": "H -0.28 -1.19 2.62; O 1.15 -0.04 -2.72; H -1.01 0.44 2.80; O -2.60 1.58 -0.62; O -1.01 1.37 -2.67; C -1.16 -0.63 2.96; H 1.31 -2.90 0.94; O -3.29 -0.26 1.03; Si 0.51 1.35 -3.24"}, "hops": [{"top_eV": 0.66, "neighbours_at_the_top_Å": "H 2.89, O 2.96, H 3.01, O 3.10, O 3.16, H 3.32, O 3.45", "next_site_eV": 0.02, "neighbours_there_Å": "H 3.01, H 3.02, O 3.16, O 3.34, O 3.35, O 3.37, O 3.44, O 3.54, O 3.62", "guest_moves_Å": 7.7, "film's_largest_move_Å": 3.0, "lesser_sites_passed": 5}, {"top_eV": 0.35, "top_is": "the highest point of a pull or a band, as no saddle converged", "neighbours_at_the_top_Å": "H 2.91, H 3.04, O 3.06, O 3.09, H 3.13, H 3.24, O 3.25, O 3.57", "next_site_eV": 0.05, "neighbours_there_Å": "H 3.03, H 3.11, O 3.20, O 3.34, O 3.35, O 3.36, O 3.50, O 3.50, O 3.55", "guest_moves_Å": 0.2, "film's_largest_move_Å": 1.4}, {"top_eV": 0.51, "neighbours_at_the_top_Å": "H 2.96, H 3.12, H 3.13, H 3.13, H 3.15, O 3.21, H 3.23, H 3.32, O 3.48", "next_site_eV": 0.36, "neighbours_there_Å": "H 3.03, H 3.10, H 3.16, O 3.25, H 3.31, O 3.46, O 3.51, O 3.62", "guest_moves_Å": 5.1, "film's_largest_move_Å": 2.0}], "film's_bonds_changed_at_the_end": "none", "lasting_change_in_the_film_eV": 0.06}}, "cell 4": {"search": "74 pulls and 5 bands met 39 sites and 10 converged saddles, in 4,783 force calls, of which the last 3,718 gained little or nothing.", "barrier_eV": {"r²SCAN": 0.89, "r²SCAN+rVV10": 0.91, "PBEsol": 0.79, "HSE06": 0.87, "DD-PBE0": 0.82}, "r²SCAN": {"lowest_site": {"film's_bonds_changed": "none", "neighbours_Å": "O 3.04, O 3.10, O 3.14, O 3.17, O 3.27, H 3.35, O 3.41, O 3.56", "guest's_Bader_charge_e": 0.92, "cell's_moment_μB": 0, "film's_strain_energy_eV": 0.3, "atoms_within_3.6_Å_of_the_guest_xyz": "O 1.72 1.81 1.73; O -0.14 -0.26 -3.08; O -1.69 -2.56 0.67; O -1.61 -2.00 -1.86; O -1.74 2.76 0.22; H -3.30 0.10 0.54; O 0.87 -3.17 0.88; H 3.24 -0.81 0.88; O 0.14 3.23 -1.49; H 2.92 0.28 -2.04"}, "highest_top": {"distance_from_the_lowest_site_Å": 3.8, "film's_bonds_changed_since_then": "none", "neighbours_Å": "H 2.89, O 2.96, H 2.97, H 2.98, O 2.99, O 3.09, O 3.19, O 3.42", "guest's_Bader_charge_e": 0.91, "cell's_moment_μB": 0, "film's_strain_energy_eV": 0.77, "atoms_within_3.6_Å_of_the_guest_xyz": "H 0.59 2.02 1.99; O -1.48 -1.67 -1.95; H 2.53 1.48 -0.47; H 1.88 1.01 -2.07; O -2.62 -1.41 0.33; O 1.05 -1.63 -2.40; O -1.92 -0.33 2.53; C 2.28 1.83 -1.47; H 0.91 0.67 3.11; C 0.28 1.54 2.92; H 3.29 -0.56 -0.42; O -0.20 3.33 -0.78; H 2.77 -2.17 0.14; Si -1.55 1.18 3.00"}, "hops": [{"top_eV": 0.89, "neighbours_at_the_top_Å": "H 2.89, O 2.96, H 2.97, H 2.98, O 2.99, O 3.09, O 3.19, O 3.42", "next_site_eV": 0.59, "neighbours_there_Å": "H 2.95, H 3.00, O 3.14, H 3.17, H 3.21, H 3.31, H 3.31, O 3.32", "guest_moves_Å": 8.2, "film's_largest_move_Å": 2.2, "lesser_sites_passed": 2}, {"top_eV": 0.69, "neighbours_at_the_top_Å": "H 2.96, H 2.96, O 3.07, H 3.07, H 3.32, O 3.50", "next_site_eV": 0.62, "neighbours_there_Å": "H 2.93, H 2.94, O 3.05, H 3.22, H 3.30, O 3.39, O 3.44", "guest_moves_Å": 3.3, "film's_largest_move_Å": 0.8, "lesser_sites_passed": 1}], "film's_bonds_changed_at_the_end": "none", "lasting_change_in_the_film_eV": 0.0}}}, "run_times": ["further relaxations at one charge, in r²SCAN at the searches' cutoff, in our DFT code, 4 runs (145 atoms): 636 to 867 s each on 8 vCPUs (AMD EPYC).", "a stretch of the search for hops, in r²SCAN at the searches' cutoff, in our DFT code, 11 runs (145 atoms): 457 to 8,400 s each on 16 vCPUs (AMD EPYC, Intel Xeon, Intel Xeon 6975P-C).", "single points in r²SCAN, with the search for lower states, in our DFT code, 9 runs (144 to 145 atoms): 66 to 502 s each on 8 vCPUs (AMD EPYC, AMD EPYC 9755, Intel Xeon).", "single points in r²SCAN, then r²SCAN+rVV10, then PBEsol, with the search for lower states, in our DFT code, 11 runs (145 atoms): 67 to 303 s each on 8 vCPUs (AMD EPYC, AMD EPYC 9755, Intel Xeon).", "single points in HSE06, then DD-PBE0, with the search for lower states, in our DFT code, 10 runs (145 atoms): 121 to 323 s each on 16 vCPUs (AMD EPYC, Intel Xeon).", "relaxations of the film with the guest taken out, in r²SCAN at the searches' cutoff, in our DFT code, 4 runs (144 atoms): 390 to 1,246 s each on 4 vCPUs (Intel Xeon).", "single points in HSE06, then DD-PBE0, with the search for lower states, in our DFT code (145 atoms): 20 s on one H100."]}